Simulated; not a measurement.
{"material": "P6₃/mmc Cr₂AlC(0001) on I4₁/amd Zr₉S₂(101)", "family": "joints between two conductors", "design": {"substrate": "Zr9S2", "film": "Cr2AlC", "fit": 1}, "method": "One abrupt interface between two stoichiometric slabs in vacuum, at 0 K, with the film strained to the substrate. Indices are on the axes of each space group's standard setting. Each crystal was relaxed beforehand in r²SCAN+rVV10 in VASP. The learned potential PET-MAD ranked its faces and endings, and with D3 chose the arrangement, and but for magnetic metals and some other magnets set the film's thinning and inner displacements and each slab's far face, which DFT holds as they are. r²SCAN+rVV10 in our DFT code (PAW, 480 eV, dipole correction) relaxed up to 6 Å on each side of the interface, and the same atoms of each slab alone, for up to three pairs of endings. The values are those of the pair with the highest work of separation less the cost of its two cuts, which is the potential's less what the bare slabs gain in DFT.", "check_against_measurements": {"summary": "The works were compared with published values for 30 pairs. The 6 pairs of solid elements, whose values rest on estimated surface energies, were 0.27 J/m² off (root mean square), but the 24 of a metal on a carbide, nitride or boride, mostly measured as liquid drops and then raised by 28% (the median by which the solid metals' calculated surface energies exceed their liquids' measured surface tensions), were 1.3 J/m² too high on average, and their differences hardly beat predicting none (1.15 against 1.26 J/m²). The work functions of 41 faces, nearly all of elements, were 0.31 eV off, and 0.11 eV too low on average. Works between other compounds, and the distance, are unchecked. About a fifth of the library was added after this comparison: most of its magnets, ordered alloys and semimetals, every crystal of over 24 atoms, and those with Pr, Nd or a noble gas.", "properties": {"work of separation": {"bar": "missed, with an error in a change of 1.18 J/m², against a bar of 0.45 and 1.44 for predicting no change", "least_change_taken_as_resolved": "1.45 J/m²"}, "contact potential": {"bar": "missed, with an error in a change of 0.41 eV, against a bar of 0.30 and 0.82 for predicting no change", "least_change_taken_as_resolved": "0.45 eV"}}}, "warnings": ["Cr₂AlC is taken to have no magnetic order, and so has no spin here, whether or not r²SCAN would give it a moment.", "Only those faces of Zr₉S₂ that have small cells were tried, so it may have one of lower energy.", "Nothing tests how far the two crystals would react in time, or whether this interface could be grown. Other faces, endings or oxygen contents can give very different values."], "substrate": {"formula": "Zr9S2", "space_group": "I4_1/amd", "lattice_lengths_A": [9.785, 9.785, 19.189], "face": "(101)", "cells_in_the_ending": 1, "outer_planes_before_relaxing": "Zr₄, Zr at 0.6 Å, Zr₂S₂ at 1.4 Å, Zr₃ at 1.7 Å (the cut goes through a plane of Zr₅, and leaves it partly filled, with Zr₄)", "on_the_relaxed_bare_face": "each element's outermost atom lies at a depth of 0.0 Å for Zr and 1.4 Å for S", "bare_work_function_eV": 3.47}, "film": {"formula": "Cr2AlC", "space_group": "P6_3/mmc", "lattice_lengths_A": [2.824, 2.824, 12.603], "face": "(0001)", "cells_in_the_ending": 1, "outer_planes_before_relaxing": "Cr, C at 1.1 Å, Cr at 2.1 Å", "on_the_relaxed_bare_face": "each element's outermost atom lies at a depth of 0.0 Å for Cr, 1.0 Å for C and 4.3 Å for Al", "note": "The lattice lengths are the unstrained crystal's, and the bare levels the strained film's.", "bare_work_function_eV": 4.79}, "fit": "16 cells of Cr₂AlC(0001) on 1 of Zr₉S₂(101), with [10-10] along [010], in 105.4 Å² and 216 atoms; the film is strained by +0.0% and −4.7% in the plane and +1.1% along its normal", "values": {"work_of_separation_J_per_m2": 3.92, "shortest_distance_across_A": 2.47, "contact_potential_eV": 1.32}, "standard_errors": {}, "definitions": {"work_of_separation_J_per_m2": "The energy to part the interface into two relaxed slabs, with the film still strained.", "shortest_distance_across_A": "The shortest distance between an atom of the substrate and one of the film.", "contact_potential_eV": "The film's work function less the substrate's, on the bare faces that join."}, "search": ["the learned potential PET-MAD, with D3's dispersion, relaxed 48 placings of 6 pairs of endings, and has a work of separation of 3.99 J/m² for this one", "Zr₉S₂ ends, before relaxing and in one cell of its face, in Zr₄, Zr at 0.6 Å, Zr₂S₂ at 1.4 Å, Zr₃ at 1.7 Å (the cut goes through a plane of Zr₅, and leaves it partly filled, with Zr₄)", "Cr₂AlC ends, before relaxing and in one cell of its face, in Cr, C at 1.1 Å, Cr at 2.1 Å"], "other_endings": ["in the same DFT with Zr₉S₂ ending in Zr₂, Zr₃S₂ at 0.7 Å, Zr₂ at 1.5 Å, Zr₃S₂ at 2.3 Å (the cut goes through a plane of Zr₅, and leaves it partly filled, with Zr₂), which ranks 0.25 J/m² behind: contact potential +1.33 eV and work of separation 3.73 J/m², with a bare work function of 3.47 eV for Zr₉S₂ and Cr–S nearest across (its joined cell's furthest atom, of Zr, moved 1.71 Å; less sure, for a rearranged joined cell and the start of a reaction or of mixing)", "in the same DFT with Zr₉S₂ ending in Zr, Zr₃S₂ at 0.5 Å, Zr₂ at 1.3 Å, Zr₃S₂ at 2.1 Å (the cut goes through a plane of Zr₂, and leaves it partly filled, with Zr), which ranks 0.35 J/m² behind: contact potential +1.30 eV and work of separation 3.57 J/m², with a bare work function of 3.50 eV for Zr₉S₂ and Cr–S nearest across (its joined cell's furthest atom, of Zr, moved 1.15 Å)"], "bonding": "shortest distance across 2.47 Å (Cr–Zr, the film's atom first); contacts within 1.17 times their covalent radii and 0.7 Å of both atoms' shortest: Cr–Zr 27.5 per nm² at 2.47–3.62 Å", "structure": {"cell_A": [[9.785, 0.0, 0.0], [4.892, 10.77, 0.0], [0.0, 0.0, 43.2]], "symbols": "Zr S S Zr Zr Zr Zr Zr Zr Zr Zr S S Zr Zr Zr Zr Zr Zr Zr Zr S S Zr Zr Zr Zr Zr Zr Zr Zr Zr Zr Zr Zr S S Zr Zr Zr Zr Zr Zr Zr Zr S S Zr Zr Zr Zr Zr Zr Zr Zr S S Zr Zr Zr Zr Zr Zr Zr Zr S S Zr Zr Zr Zr Zr Zr Zr Zr Zr Zr Zr Zr S S Zr Zr Zr Zr Zr Zr Zr Al Cr C Cr Al Cr C Cr Al Cr C Cr Al Cr C Cr Al Cr C Cr Al Cr C Cr Al Cr C Cr Al Cr C Cr Al Cr C Cr Al Cr C Cr Al Cr C Cr Al Cr C Cr Al Cr C Cr Al Cr C Cr Al Cr C Cr Al Cr C Cr Al Cr C Cr Al Cr C Cr Al Cr C Cr Al Cr C Cr Al Cr C Cr Al Cr C Cr Al Cr C Cr Al Cr C Cr Al Cr C Cr Al Cr C Cr Al Cr C Cr Al Cr C Cr Al Cr C Cr Al Cr C Cr Al Cr C Cr Al Cr C Cr", "substrate_atoms": 88, "positions_from_the_learned_potential_A": [[4.89, 6.02, 7.01], [7.02, 7.45, 7.05], [12.54, 7.45, 7.05], [4.89, 8.97, 7.14], [8.23, 1.03, 7.5], [1.55, 1.04, 7.49], [7.95, 5.2, 7.91], [11.62, 5.2, 7.91], [11.62, 9.46, 8.51], [7.94, 9.46, 8.51], [4.89, 1.23, 8.7], [2.64, 2.97, 8.85], [7.15, 2.97, 8.84], [4.89, 4.32, 9.36], [9.78, 2.88, 9.41], [4.89, 10.33, 9.68], [3.42, 7.11, 9.69], [6.36, 7.11, 9.69], [9.79, 6.31, 9.97], [2.48, 1.19, 10.68], [7.3, 1.19, 10.68], [12.43, 9.4, 11.0], [7.13, 9.4, 11.0], [2.18, 4.43, 11.05], [7.61, 4.43, 11.05], [9.78, 9.91, 11.17], [4.89, 2.13, 12.21], [4.89, 5.81, 12.21], [11.53, 7.35, 12.29], [8.04, 7.35, 12.29], [4.89, 8.89, 12.36], [9.78, 1.81, 12.37], [9.78, 4.77, 13.27], [7.63, 10.29, 13.53], [11.94, 10.29, 13.53], [7.12, 5.31, 13.57], [2.66, 5.31, 13.57], [2.45, 2.76, 13.84], [7.34, 2.76, 13.84], [9.78, 8.3, 14.55], [6.33, 7.59, 14.91], [3.46, 7.59, 14.91], [4.89, 4.41, 14.93], [4.89, 1.11, 15.14], [4.89, 10.42, 15.35], [2.23, 1.04, 15.75], [7.55, 1.04, 15.75], [9.78, 2.66, 15.82], [8.11, 5.38, 16.04], [11.46, 5.38, 16.04], [8.04, 9.57, 16.65], [11.53, 9.57, 16.65], [6.57, 2.99, 17.26], [3.21, 2.99, 17.26], [4.89, 5.71, 17.48], [12.45, 7.34, 17.54], [7.12, 7.34, 17.54], [4.89, 8.73, 17.94], [9.78, 7.27, 18.16], [9.77, 4.01, 18.42], [8.35, 0.81, 18.32], [1.42, 0.81, 18.3], [4.92, 0.18, 18.58], [12.21, 5.65, 19.5], [7.3, 5.71, 19.63], [7.54, 3.14, 19.78], [2.26, 3.1, 19.75], [11.82, 8.83, 19.74], [7.75, 8.8, 19.75], [4.88, 3.73, 20.21], [4.73, 6.97, 20.7], [4.91, 10.24, 20.73], [6.57, 1.04, 20.89], [3.25, 1.0, 20.84], [9.81, 2.35, 20.95], [9.83, 6.32, 21.01], [9.71, 9.78, 22.94], [2.25, 4.05, 22.53], [7.7, 3.95, 22.66], [7.19, 9.59, 22.05], [12.35, 9.64, 22.06], [11.92, 7.21, 23.01], [7.74, 7.12, 22.88], [4.87, 2.29, 23.1], [1.74, 1.03, 23.29], [8.32, 0.96, 23.34], [4.98, 8.65, 23.23], [5.03, 5.42, 23.0], [2.24, 1.46, 36.19], [10.4, 1.46, 34.01], [1.44, 2.8, 32.93], [2.27, 1.46, 31.83], [10.45, 1.48, 29.73], [2.28, 1.52, 27.61], [1.43, 2.84, 26.42], [10.33, 1.43, 25.5], [7.13, 1.46, 36.19], [5.51, 1.46, 34.01], [6.33, 2.8, 32.93], [7.16, 1.46, 31.83], [5.53, 1.47, 29.74], [7.14, 1.49, 27.69], [6.33, 2.8, 26.5], [5.54, 1.38, 25.46], [9.58, 0.11, 36.19], [7.95, 0.11, 34.01], [8.78, 1.46, 32.93], [9.61, 0.11, 31.83], [7.98, 0.11, 29.75], [9.62, 0.13, 27.72], [8.74, 1.47, 26.63], [7.95, 0.08, 25.62], [7.13, 9.53, 36.19], [5.51, 9.54, 34.01], [1.44, 0.11, 32.93], [7.16, 9.54, 31.83], [5.55, 9.52, 29.74], [7.17, 9.54, 27.65], [1.47, 0.14, 26.6], [5.48, 9.62, 25.51], [4.69, 0.11, 36.19], [3.06, 0.11, 34.01], [3.89, 1.46, 32.93], [4.72, 0.11, 31.83], [3.09, 0.13, 29.73], [4.69, 0.13, 27.67], [3.89, 1.49, 26.5], [3.09, 0.11, 25.45], [12.02, 9.53, 36.19], [10.4, 9.54, 34.01], [6.33, 0.11, 32.93], [12.06, 9.54, 31.83], [10.42, 9.53, 29.74], [12.04, 9.48, 27.69], [6.32, 0.09, 26.64], [10.4, 9.54, 25.48], [4.69, 8.19, 36.19], [12.84, 8.19, 34.01], [13.67, 9.54, 32.93], [4.72, 8.19, 31.83], [12.89, 8.16, 29.72], [4.73, 8.14, 27.64], [13.69, 9.51, 26.64], [12.86, 8.23, 25.44], [9.58, 8.19, 36.19], [7.95, 8.19, 34.01], [8.78, 9.54, 32.93], [9.61, 8.19, 31.83], [8.0, 8.18, 29.72], [9.61, 8.15, 27.6], [8.79, 9.54, 26.56], [7.95, 8.25, 25.39], [12.02, 6.84, 36.19], [10.4, 6.84, 34.01], [11.23, 8.19, 32.93], [12.06, 6.84, 31.83], [10.45, 6.84, 29.69], [12.05, 6.79, 27.54], [11.23, 8.15, 26.49], [10.34, 6.91, 25.26], [4.69, 5.49, 36.19], [3.06, 5.5, 34.01], [3.89, 6.84, 32.93], [4.72, 5.5, 31.83], [3.11, 5.49, 29.69], [4.73, 5.49, 27.55], [3.9, 6.83, 26.43], [3.05, 5.5, 25.26], [7.13, 6.84, 36.19], [5.51, 6.84, 34.01], [6.33, 8.19, 32.93], [7.16, 6.84, 31.83], [5.56, 6.83, 29.71], [7.18, 6.83, 27.58], [6.34, 8.21, 26.51], [5.54, 6.9, 25.35], [9.58, 5.49, 36.19], [7.95, 5.5, 34.01], [8.78, 6.84, 32.93], [9.61, 5.5, 31.83], [8.01, 5.5, 29.69], [9.63, 5.5, 27.49], [8.75, 6.85, 26.42], [7.92, 5.5, 25.28], [2.24, 4.15, 36.19], [10.4, 4.15, 34.01], [11.23, 5.5, 32.93], [2.27, 4.15, 31.83], [10.45, 4.17, 29.69], [2.27, 4.19, 27.51], [11.2, 5.5, 26.3], [10.38, 4.11, 25.2], [7.13, 4.15, 36.19], [5.51, 4.15, 34.01], [6.33, 5.5, 32.93], [7.16, 4.15, 31.83], [5.56, 4.15, 29.7], [7.18, 4.17, 27.57], [6.34, 5.5, 26.43], [5.54, 4.13, 25.34], [9.58, 2.8, 36.19], [7.95, 2.8, 34.01], [8.78, 4.15, 32.93], [9.61, 2.8, 31.83], [8.0, 2.82, 29.72], [9.61, 2.87, 27.6], [8.79, 4.16, 26.4], [7.94, 2.78, 25.4], [4.69, 2.8, 36.19], [3.06, 2.8, 34.01], [3.89, 4.15, 32.93], [4.72, 2.8, 31.83], [3.1, 2.83, 29.7], [4.71, 2.84, 27.58], [3.89, 4.16, 26.39], [3.05, 2.8, 25.3]], "relaxed_positions_A": [[4.89, 6.02, 7.01], [7.02, 7.45, 7.05], [12.54, 7.45, 7.05], [4.89, 8.97, 7.14], [8.23, 1.03, 7.5], [1.55, 1.04, 7.49], [7.95, 5.2, 7.91], [11.62, 5.2, 7.91], [11.62, 9.46, 8.51], [7.94, 9.46, 8.51], [4.89, 1.23, 8.7], [2.64, 2.97, 8.85], [7.15, 2.97, 8.84], [4.89, 4.32, 9.36], [9.78, 2.88, 9.41], [4.89, 10.33, 9.68], [3.42, 7.11, 9.69], [6.36, 7.11, 9.69], [9.79, 6.31, 9.97], [2.48, 1.19, 10.68], [7.3, 1.19, 10.68], [12.43, 9.4, 11.0], [7.13, 9.4, 11.0], [2.18, 4.43, 11.05], [7.61, 4.43, 11.05], [9.78, 9.91, 11.17], [4.89, 2.13, 12.21], [4.89, 5.81, 12.21], [11.53, 7.35, 12.29], [8.04, 7.35, 12.29], [4.89, 8.89, 12.36], [9.78, 1.81, 12.37], [9.78, 4.77, 13.27], [7.63, 10.29, 13.53], [11.94, 10.29, 13.53], [7.12, 5.31, 13.57], [2.66, 5.31, 13.57], [2.45, 2.76, 13.84], [7.34, 2.76, 13.84], [9.78, 8.3, 14.55], [6.33, 7.59, 14.91], [3.46, 7.59, 14.91], [4.89, 4.41, 14.93], [4.89, 1.11, 15.14], [4.89, 10.42, 15.35], [2.23, 1.04, 15.75], [7.55, 1.04, 15.75], [9.78, 2.66, 15.82], [8.11, 5.38, 16.04], [11.46, 5.38, 16.04], [8.04, 9.57, 16.65], [11.53, 9.57, 16.65], [6.57, 2.99, 17.26], [3.21, 2.99, 17.26], [4.89, 5.71, 17.48], [12.45, 7.34, 17.54], [7.12, 7.34, 17.54], [4.89, 8.73, 17.94], [9.78, 7.27, 18.16], [9.78, 4.04, 18.44], [8.35, 0.82, 18.35], [1.43, 0.82, 18.33], [4.91, 0.12, 18.61], [12.24, 5.7, 19.53], [7.32, 5.73, 19.61], [7.56, 3.16, 19.77], [2.26, 3.14, 19.75], [11.83, 8.82, 19.78], [7.8, 8.8, 19.78], [4.9, 3.73, 20.22], [4.84, 6.9, 20.77], [4.92, 10.2, 20.72], [6.61, 1.08, 20.92], [3.22, 1.03, 20.86], [9.82, 2.31, 20.94], [9.86, 6.37, 21.03], [9.74, 9.75, 22.87], [2.2, 4.06, 22.58], [7.73, 3.95, 22.67], [7.2, 9.6, 22.08], [12.39, 9.69, 22.1], [11.98, 7.23, 23.01], [7.77, 7.1, 22.9], [4.88, 2.26, 23.15], [1.78, 1.05, 23.3], [8.41, 1.04, 23.35], [5.01, 8.66, 23.26], [5.05, 5.4, 23.12], [2.21, 1.45, 36.12], [10.36, 1.45, 33.95], [1.41, 2.8, 32.86], [2.24, 1.45, 31.76], [10.43, 1.48, 29.68], [2.25, 1.51, 27.57], [1.4, 2.82, 26.39], [10.32, 1.39, 25.49], [7.1, 1.45, 36.12], [5.47, 1.45, 33.95], [6.3, 2.8, 32.86], [7.13, 1.45, 31.76], [5.5, 1.47, 29.69], [7.1, 1.47, 27.66], [6.3, 2.78, 26.49], [5.51, 1.37, 25.44], [9.55, 0.11, 36.12], [7.92, 0.11, 33.95], [8.75, 1.45, 32.86], [9.58, 0.11, 31.76], [7.96, 0.09, 29.7], [9.57, 0.11, 27.68], [8.71, 1.46, 26.59], [7.92, 0.08, 25.57], [7.1, 9.53, 36.12], [5.47, 9.53, 33.95], [1.41, 0.11, 32.86], [7.13, 9.53, 31.76], [5.53, 9.51, 29.69], [7.13, 9.52, 27.62], [1.44, 0.12, 26.58], [5.45, 9.59, 25.5], [4.65, 0.11, 36.12], [3.03, 0.11, 33.95], [3.86, 1.45, 32.86], [4.69, 0.11, 31.76], [3.06, 0.12, 29.68], [4.65, 0.11, 27.63], [3.86, 1.46, 26.45], [3.05, 0.08, 25.44], [11.99, 9.53, 36.12], [10.36, 9.53, 33.95], [6.3, 0.11, 32.86], [12.02, 9.53, 31.76], [10.4, 9.51, 29.68], [12.0, 9.47, 27.65], [6.3, 0.08, 26.61], [10.38, 9.55, 25.45], [4.65, 8.18, 36.12], [12.81, 8.18, 33.95], [13.64, 9.53, 32.86], [4.69, 8.19, 31.76], [12.87, 8.14, 29.67], [4.68, 8.13, 27.59], [13.65, 9.51, 26.61], [12.83, 8.24, 25.4], [9.55, 8.18, 36.12], [7.92, 8.18, 33.95], [8.75, 9.53, 32.86], [9.58, 8.19, 31.76], [7.98, 8.17, 29.67], [9.56, 8.12, 27.55], [8.77, 9.52, 26.52], [7.92, 8.25, 25.35], [11.99, 6.84, 36.12], [10.36, 6.84, 33.95], [11.19, 8.18, 32.86], [12.02, 6.84, 31.76], [10.44, 6.82, 29.64], [12.0, 6.78, 27.48], [11.18, 8.15, 26.44], [10.33, 6.89, 25.21], [4.65, 5.49, 36.12], [3.03, 5.49, 33.95], [3.86, 6.84, 32.86], [4.69, 5.49, 31.76], [3.09, 5.48, 29.63], [4.67, 5.49, 27.49], [3.85, 6.83, 26.38], [3.05, 5.49, 25.22], [7.1, 6.84, 36.12], [5.47, 6.84, 33.95], [6.3, 8.18, 32.86], [7.13, 6.84, 31.76], [5.55, 6.81, 29.66], [7.13, 6.82, 27.52], [6.31, 8.2, 26.48], [5.5, 6.89, 25.34], [9.55, 5.49, 36.12], [7.92, 5.49, 33.95], [8.75, 6.84, 32.86], [9.58, 5.49, 31.76], [8.0, 5.49, 29.63], [9.6, 5.5, 27.43], [8.72, 6.84, 26.35], [7.89, 5.48, 25.26], [2.21, 4.14, 36.12], [10.36, 4.15, 33.95], [11.19, 5.49, 32.86], [2.24, 4.15, 31.76], [10.44, 4.17, 29.63], [2.22, 4.18, 27.44], [11.17, 5.48, 26.23], [10.33, 4.08, 25.18], [7.1, 4.14, 36.12], [5.47, 4.15, 33.95], [6.3, 5.49, 32.86], [7.13, 4.15, 31.76], [5.54, 4.15, 29.64], [7.13, 4.16, 27.54], [6.3, 5.5, 26.4], [5.51, 4.11, 25.33], [9.55, 2.8, 36.12], [7.92, 2.8, 33.95], [8.75, 4.15, 32.86], [9.58, 2.8, 31.76], [7.99, 2.81, 29.67], [9.58, 2.86, 27.55], [8.75, 4.15, 26.37], [7.9, 2.76, 25.4], [4.65, 2.8, 36.12], [3.03, 2.8, 33.95], [3.86, 4.15, 32.86], [4.69, 2.8, 31.76], [3.08, 2.82, 29.65], [4.66, 2.82, 27.53], [3.85, 4.15, 26.35], [3.03, 2.77, 25.29]], "largest_force_eV_per_A": 0.067}, "run_times": ["structure search with the learned potential PET-MAD and D3 (216 atoms): 338 s on 16 vCPUs (AMD EPYC).", "r²SCAN+rVV10 relaxation of a slab in our DFT code, 7 runs (88 to 216 atoms): 221 to 1,186 s each on 16 vCPUs (AMD EPYC, Intel Xeon).", "r²SCAN+rVV10 single point of a slab in our DFT code, 3 runs (216 atoms): 316 to 488 s each on 60 vCPUs (AMD EPYC, Intel Xeon).", "r²SCAN+rVV10 single point of a slab in our DFT code, 4 runs (88 to 128 atoms): 130 to 221 s each on 16 vCPUs (AMD EPYC, Intel Xeon)."]}